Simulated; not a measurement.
{"formula": "AlTaO4", "space_group": "C2/m", "property": "point defect", "of": {"defect": "Cl on O's site", "site": ["O", "4i", 0.1413, 0, 0.026]}, "method": {"name": "HSE06 supercell at one k-point, with the atoms held where r²SCAN left them after a search in PBEsol, and corrected for its size", "program": "VASP 6.6.1, with our DFT code for the band gap and the permittivities, and pydefect 0.10.1 for the correction", "known_error": "Twenty donors' levels were 0.13 eV from measured ones on average, but the eight deeper than 0.1 eV were 0.3 off and the worst 1.2."}, "notes": ["Only the nearest neighbours are listed, so longer bonds may be left out.", "In such a compound of Ta, HSE06's gap may be too wide as well as too narrow, and the levels' depths err with it.", "The remaining notes are on the crystal's structure and ground state.", "A real form can lie above another if it is made at high pressure or temperature. DFT can also misrank two forms, as r²SCAN puts rutile above anatase, and hcp Co above bcc.", "In a wide-gap oxide of Ti, V, Nb, Ta, Mo or W, the gap in r²SCAN is typically 0 to 15% below the measured edge of absorption, by our tests."], "caution": "Some of these results are doubtful; see the notes after them.", "structure": {"cell": {"a": 12.131, "b": 3.779, "c": 6.457, "beta": 107.69}, "sites": [["Al", "4i", 0.2009, 0, 0.3208], ["Ta", "4i", 0.1057, 0, 0.7334], ["O", "4i", 0.0576, 0, 0.3646], ["O", "4i", 0.1413, 0, 0.026], ["O", "4i", 0.2623, 0, 0.642], ["O", "4i", 0.3585, 0, 0.2974]], "relaxed_in": "r²SCAN", "starting_structure": "a measured one from the Crystallography Open Database"}, "values": {"host_band_gap_eV": 5.74, "stable_charges": [1, 0], "transition_levels": [{"charges": "+1/0", "above_valence_band_eV": 4.77, "below_conduction_band_eV": 0.97}]}, "ground_state": {"method": "r²SCAN", "program": "our DFT code", "energy_above_hull_meV_per_atom": 7, "magnetic_order": "none"}, "notes_on_the_results": {"notes": ["Charges from +1 to −1 were calculated, in a supercell of 96 atoms whose images lie 9.9 Å apart. There, at one mean-value k-point, away from Γ, VASP relaxed eleven defect structures with PBEsol, and then, with r²SCAN, the best at each charge that the defect held. A relaxation stops, often at its first step in the second functional, once it is predicted to gain under 4 meV more in the first or 8 meV in the second, and that gain is counted. One that runs out of steps may have up to 50 meV left. The size correction (after Kumagai and Oba) uses a static permittivity of 9.0 to 13.3 by axis. Of three sites it is on the one that is lowest at a charge of +1, by 0.33 and 1.62 eV in PBEsol. Its other charges were started only there, and on another site its levels may differ. Of the four sites that O has, only three were calculated.", "VASP then ran HSE06 on two of the defect's structures and on the perfect cell, with the atoms held. Those are the states that were stable in r²SCAN or might become so, and the hybrid hasn't tested any other charge. The valence-band top is the perfect cell's highest level, moved by r²SCAN's step from its k-point to the true top, and the gap of 5.7 eV is HSE06's by our DFT code. These values leave out spin–orbit coupling, which hardly changes the ground state's gap.", "As the Fermi level rises through the gap, the defect's charge goes from +1 to 0. (+1/0) lies 4.77 eV above the valence-band top and 0.97 eV below the conduction-band bottom. No negative state was found to be stable in the gap.", "Counting from the valence-band top, the study from r²SCAN's energies, in the same gap, has (+1/0) at 4.80 eV.", "At a charge of +1, it has 1 Al at 2.21 Å, 1 Ta at 2.29 Å and 1 O at 2.54 Å, where O had 1 Ta at 1.81 Å, 1 Al at 1.82 Å and 1 O at 2.68 Å, and lies 0.5 Å off the site. At a charge of 0, with one unpaired electron and 80% of the atoms' spin on one Ta, it has 1 Al at 2.21 Å, 1 Ta at 2.31 Å and 1 O at 2.58 Å, where O had 1 Ta at 1.81 Å, 1 Al at 1.82 Å and 1 O at 2.68 Å, and lies 0.8 Å off the site.", "At a charge of −1 the extra electrons spread widely from each of the search's usual starting structures that settled in PBEsol, whose conduction band lies too low. So four distorted starting structures were relaxed again at a k-point where that band lies 0.15 eV higher. None gave a settled structure with those electrons localised in the gap. A DX centre isn't ruled out.", "The remaining notes are on the crystal's structure and ground state.", "The crystal lies 7 meV per atom above another structure of this formula, a measured one (COD 9004254) in space group Pbcn."]}, "run_times": {"this_property": ["Our DFT code, r²SCAN single point (12 atoms, 72 k-points): 5 s on 4 vCPUs (Intel Xeon Platinum 8375C).", "Our DFT code, HSE06 single point with band energies (12 atoms, 36 k-points, bands at 7 k-points): 35 s on 16 vCPUs (AMD EPYC).", "Our DFT code, r²SCAN single point with band energies (12 atoms, 128 k-points, bands at 4 k-points): 8 s on 4 vCPUs (AMD EPYC).", "Our DFT code, r²SCAN DFPT Γ-point phonons, permittivity and Born charges with their ground state (12 atoms, 72 k-points, further k-points of its own for the field's response): 15 s on 16 vCPUs (AMD EPYC).", "pydefect, finite-size charge corrections, 11 runs: 3 to 4 s each on 4 vCPUs (AMD EPYC), summing to 35 s.", "Its runs, timed or not, include those on the perfect crystal, and the semilocal search for the defect's structures."]}}